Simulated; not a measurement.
{"formula": "Ba2HfTiO6", "space_group": "P4mm", "property": "point defect", "of": {"defect": "La on Ba's site"}, "method": {"name": "HSE06 supercell at one k-point, with the atoms held where r²SCAN left them after a search in PBEsol, and corrected for its size", "program": "VASP 6.6.1, with our DFT code for the band gap and the permittivities, and pydefect 0.10.1 for the correction"}, "notes": ["Charges from +1 to −1 were calculated, in a supercell of 80 atoms whose images lie 11.5 Å apart. There, at one mean-value k-point, away from Γ, VASP relaxed ten defect structures with PBEsol, and then, with r²SCAN, the best at each charge that the defect held. A relaxation stops, often at its first step in the second functional, once it is predicted to gain under 4 meV more in the first or 8 meV in the second, and that gain is counted. One that runs out of steps may have up to 50 meV left. The size correction (after Kumagai and Oba) uses a static permittivity of 24 to 56 by axis.", "Only the nearest neighbours are listed, so longer bonds may be left out.", "In such a compound of Ti, HSE06's gap may be too wide as well as too narrow, and the levels' depths err with it.", "The remaining notes are on the crystal's structure and ground state.", "The gap in r²SCAN is typically 20 to 30% too narrow, by our tests."], "caution": "Some of these results are doubtful; see the notes after them.", "structure": {"cell": {"a": 5.75, "c": 4.173}, "sites": [["Ba", "2c", 0.5, 0, 0], ["Hf", "1a", 0, 0, 0.4912], ["Ti", "1b", 0.5, 0.5, 0.529], ["O", "1a", 0, 0, 0.9874], ["O", "1b", 0.5, 0.5, 0.9613], ["O", "4d", 0.257, 0.257, 0.4826]], "relaxed_in": "r²SCAN", "starting_structure": "a calculated one, made by putting other elements into a structure from the Materials Project or the Crystallography Open Database and relaxing it with the learned potential PET-OMat"}, "values": {"host_band_gap_eV": 4.05, "stable_charges": null, "transition_levels": [{"charges": "+1/0", "above_valence_band_eV": null, "below_conduction_band_eV": null}]}, "ground_state": {"method": "r²SCAN", "program": "our DFT code", "energy_above_hull_meV_per_atom": 2, "magnetic_order": "none"}, "notes_on_the_results": {"notes": ["VASP then ran HSE06 on two of the defect's structures and on the perfect cell, with the atoms held. Those are the states that were stable in r²SCAN or might become so, with any other spin that lay lowest in PBEsol but that neither of the two could hold, and the hybrid hasn't tested any other charge. The valence-band top is the perfect cell's highest level, moved by r²SCAN's step from its k-point to the true top, and the gap of 4.1 eV is HSE06's by our DFT code. These values leave out spin–orbit coupling, which hardly changes the ground state's gap.", "The study in r²SCAN has these doubts. An electron traps itself beside it by 0.30 eV, and in the perfect crystal by 0.19 eV, so the defect hardly binds it, and the energy and levels at a charge of 0 aren't counted. The hybrid ran only on its structures, so a level beside a charge of 0 isn't settled here either.", "As the Fermi level rises through the gap, the defect's charge seems to go from +1 to 0. (+1/0) isn't settled, and came out 3.79 eV above the valence-band top and 0.26 eV below the conduction-band bottom. No negative state was found to be stable in the gap (but no starting structure put a second electron into the first one's distortion).", "Counting from the valence-band top, the study from r²SCAN's energies, in the same gap, has (+1/0) at 3.76 eV. That study's energy at a charge of 0 isn't plain r²SCAN's, whose self-interaction tends to spread a carrier. The trapped electron's energy is taken from its orbital, as calculated in the same structure without that carrier. Not all of that study's levels are settled.", "At a charge of +1, it has 10 O at 2.53 to 3.16 Å and 2 Ti at 3.62 Å, where Ba had 12 O at 2.86 to 2.97 Å and 2 Ti at 3.48 Å (of which 2 O are now 3.17 Å away), and lies 0.3 Å off the site. At a charge of 0, with one unpaired electron and 83% of the atoms' spin on one Ti, it has 12 O at 2.53 to 3.16 Å and 2 Ti at 3.62 Å, where Ba had 12 O at 2.86 to 2.97 Å and 2 Ti at 3.48 Å, and lies 0.3 Å off the site.", "At a charge of 0, HSE06 leaves a force of 0.7 eV/Å, net of any in the perfect cell, on an atom, so that state might gain up to some tenths of an eV by relaxing.", "Where La has a partly filled d or f shell, its levels are less sure, since its structures and spins come from semilocal functionals, and a hybrid too can misplace such a shell. At a charge of −1 the extra electrons spread widely from each of the search's usual starting structures that settled in PBEsol, whose conduction band lies too low. So four distorted starting structures were relaxed again at a k-point where that band lies 0.32 eV higher. None gave a settled structure with those electrons localised in the gap. A DX centre isn't ruled out."], "on_the_method": {"known_error": "Twenty donors' levels were 0.13 eV from measured ones on average, but the eight deeper than 0.1 eV were 0.3 off and the worst 1.2."}}, "run_times": {"this_property": ["Our DFT code, r²SCAN single point (10 atoms, 72 k-points): 6 s on 4 vCPUs (AMD EPYC 9R45).", "Our DFT code, HSE06 single point with band energies (10 atoms, 64 k-points, bands at 1 k-point): 40 s on 16 vCPUs (AMD EPYC).", "Our DFT code, r²SCAN single point with band energies (10 atoms, 175 k-points, bands at 4 k-points): 6 s on 4 vCPUs (AMD EPYC 9R45).", "Our DFT code, r²SCAN DFPT Γ-point phonons, permittivity and Born charges with their ground state (10 atoms, 175 k-points, further k-points of its own for the field's response): 68 s on 4 vCPUs (AMD EPYC 9R45).", "pydefect, finite-size charge corrections, 17 runs: 1 to 3 s each on 4 vCPUs (AMD EPYC), summing to 35 s.", "Its runs, timed or not, include those on the perfect crystal, and the semilocal search for the defect's structures."]}}